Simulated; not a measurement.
{"formula": "Ni2RhPt", "space_group": "I-4m2", "property": "magnetocrystalline anisotropy and orbital moments", "method": {"name": "r²SCAN with spin–orbit coupling, in the projected form, by second variation, summed by tetrahedra", "program": "dft", "known_error": "On 20 ferromagnetic metals in our tests, given their measured structures and orders, it had the measured easy direction for 16 and the anisotropy constant within a factor of two for 10, but another order can reverse its sign. r²SCAN has no unique form for spins that can tilt. On 60 random magnets with small cells, in the DFT code but with smearing, older PAW data and coarser k-meshes, the spin–orbit part in its multicollinear form, which we trust less, differed from the projected form's by a median of 21%, and had the other sign for 6. In the projected form, second variation came within 10% of self-consistent runs for 56 of the 58 of those that had both."}, "notes": ["The anisotropy field is 2K/M, the magnetic hardness is √(K/μ₀M²), and the bound on the energy product is for a coercivity as large as that field.", "With so heavy an element, second variation can be a third off a self-consistent result.", "The anisotropy is for 0 K, and includes the dipolar energy. We haven't tested the orbital moments against measurements.", "An element's sites are numbered as they come in the structure.", "The remaining notes are on the crystal's structure and ground state.", "The magnetic orders were compared without spin–orbit coupling, which is strong on Rh, and can change which is lowest.", "r²SCAN can give a metal moments that are too large, or that the real one lacks, and can choose the wrong order."], "values": {"anisotropy_constant_MJ_per_m3": 6.51, "anisotropy_energy_meV_per_magnetic_atom": 0.69, "easy_axis": "c", "direction_is_clear_of_the_k_point_error": true, "anisotropy_field_T": 24, "magnetic_hardness_parameter": 4.12, "bound_on_the_energy_product_kJ_per_m3": 96, "spin_magnetisation_T": 0.69, "orbital_moments_μB": {"spins along c": {"Ni1": 0.05, "Ni2": 0.028, "Rh": 0.06, "Pt": 0.101}, "spins along a": {"Ni1": 0.044, "Ni2": 0.04, "Rh": 0.058, "Pt": 0.105}}}, "structure": {"cell": {"a": 3.678, "c": 7.558}, "sites": [["Ni", "2a", 0, 0, 0], ["Ni", "2c", 0, 0.5, 0.25], ["Rh", "2b", 0, 0, 0.5], ["Pt", "2d", 0, 0.5, 0.75]], "relaxed_in": "r²SCAN", "starting_structure": "a calculated one from the Alexandria database"}, "ground_state": {"method": "r²SCAN", "program": "dft", "energy_above_hull_meV_per_atom": 20, "magnetic_order": "ferromagnetic"}, "notes_on_the_results": {"notes": ["Spin–orbit coupling is added to the collinear state by second variation. In r²SCAN the spin moments within atomic spheres are Ni1 0.94, Ni2 0.94, Rh 0.92, Pt 0.46 μB. The magnetic atoms are taken to be those of Ni1, Ni2 and Rh.", "The easy axis is c. Spins at right angles to it, along a, cost 0.69 meV per magnetic atom more, so K = 6.51 MJ/m³, to within about 0.17 from the k-points and how they are summed.", "In meV per magnetic atom, the energy along a less that along c is made of +0.68 from spin–orbit coupling in second variation with smearing, +0.02 from removing the smearing and +0.00 from the dipolar fields between the atoms (without a sample's shape). Half the change in each element's spin–orbit energy is Ni −0.07, Rh −0.28, Pt +1.02. That splits what two elements cause together equally between them, and would add up to the first part if second order were exact.", "Orbital moments are means over a site's atoms, projected on orthogonalised (Löwdin) atomic orbitals, in second variation, and positive where parallel to the atom's spin.", "The dipolar part is summed over the spin density of the run without spin–orbit coupling. It leaves out each atom's field on itself, taking an atom to be all the points that lie nearest to it.", "In its projected form, r²SCAN sees the spin density only along the direction that is being tested, so a tilt of the spins away from that direction has no exchange field.", "The finest k-mesh has 6,912 points. The directions' energies are summed on it by tetrahedra, which have no smearing but converge more slowly with the k-mesh. The density, the spin and orbital moments and the elements' shares have a Gaussian smearing of 0.1 eV. The PAW data and the cutoff, of 627 eV, are the defaults of the DFT code."]}, "run_times": {"this_property": ["r²SCAN single point (4 atoms, 864 k-points, spin-polarised): 20 s on 4 vCPUs (Intel Xeon).", "NumPy and SciPy, dipolar sum over the spin density: 1 s on 4 vCPUs (Intel Xeon).", "r²SCAN single point with force-theorem magnetic anisotropy, continued from the converged state (4 atoms, 864 k-points, 6,912-point k-mesh for the non-self-consistent bands, spin-polarised): 2.8 min on 4 vCPUs (Intel Xeon).", "Together these used 12 vCPU-minutes."]}}